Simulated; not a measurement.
{"formula": "AmOBr", "space_group": "P4/nmm", "property": "phonon spectrum", "method": {"name": "harmonic phonons by finite displacements in r²SCAN+rVV10", "program": "The DFT code for the forces and phonopy 4.13 for the interpolation, with our own scripts for the force constants and sums", "known_error": "In our tests on crystals that r²SCAN makes magnetic metals, the highest optical frequency at Γ, without any longitudinal shift, was typically 4% from the measured one and at worst 19% (12 crystals), but it gave a stable ferromagnet (hcp Co) a large imaginary mode in two programs."}, "notes": ["The force constants are from frozen waves at 8 distinct wavevectors, on a superlattice that is at least 11 Å across. The softest waves were calculated again with more k-points.", "The electrons are smeared by 0.15 eV, which weakens any anomaly that comes from the Fermi surface.", "The sums over the modes are given whether or not the crystal survives to each temperature, and leave out anharmonicity, thermal expansion, the electrons' part and the spins' part.", "The k-points can move a metal's low modes far: in our tests a denser mesh raised one by half in one metal, and made a large imaginary one real in another.", "An instability that the Fermi surface causes between the calculated wavevectors could be missed, as could a weak one to a uniform strain.", "The Debye temperature is that of a Debye spectrum with the same mean frequency, and can lie far from the usual one, which rests on the sound waves.", "The dispersion's lines are in the reciprocal axes of the conventional cell, and run from Γ up to the wave that doubles the primitive cell. A point with * is interpolated, which is least sure for the lowest branches, and can make a real mode imaginary.", "The vibrations are calculated without spin–orbit coupling, which can shift them with such heavy atoms.", "We haven't tested the vibrations of any compound of Np, Pu, Am or Cm against measurement.", "The remaining notes are on the crystal's structure and ground state.", "Nearly all the compounds of Am from which the hull is built are copies of like elements' compounds, so a missing competing phase is likelier than usual.", "A partly filled 5f shell has several states in r²SCAN, and a calculation can end in one that is up to 0.1 eV per atom above the lowest, with another gap and another ranking of the magnetic orders. In our tests against measurement, r²SCAN bound trivalent americium too weakly, by about 0.8 eV for each Am atom, and tetravalent by 0.4. So it can make americium divalent where it really isn't.", "The ground state's moments on americium are the spins alone, without the orbital moments that spin–orbit coupling brings. In trivalent americium, the usual kind, the orbital moment cancels the spin, so americium may really have no moment.", "r²SCAN+rVV10 can give a metal moments that are too large, or that the real one lacks, and can choose the wrong order."], "caution": "Some of these results are doubtful; see the notes after them.", "values": {"has_imaginary_modes": false, "highest_frequency_cm-1": 498, "optical_frequencies_at_gamma_cm-1": [80, 80, 80, 80, 101, 104, 104, 118, 156, 300, 300, 357, 413, 413, 430], "frequencies_at_zone_boundary_cm-1": {"Z": [23, 26, 26, 70, 70, 87, 87, 97, 102, 102, 141, 145, 300, 300, 357, 413, 413, 450], "R": [64, 64, 74, 74, 87, 87, 95, 95, 127, 127, 148, 148, 361, 361, 371, 371, 413, 413], "X": [67, 67, 74, 74, 87, 87, 101, 101, 122, 122, 147, 147, 361, 361, 371, 371, 413, 413], "M": [88, 88, 91, 91, 99, 99, 115, 115, 124, 124, 153, 153, 275, 275, 325, 325, 498, 498], "A": [91, 91, 92, 92, 101, 101, 113, 113, 123, 123, 153, 153, 274, 274, 325, 325, 497, 497]}, "dispersion_cm-1": {"(ζ, 0, 0)": {"ζ = 0": [0, 0, 0, 80, 80, 80, 80, 101, 104, 104, 118, 156, 300, 300, 357, 413, 413, 430], "ζ = 1/8*": [21, 24, 40, 79, 82, 82, 87, 103, 103, 108, 122, 152, 308, 315, 355, 411, 412, 428], "ζ = 1/4*": [41, 44, 69, 77, 86, 86, 91, 99, 114, 121, 131, 142, 326, 347, 355, 399, 404, 429], "ζ = 3/8*": [57, 62, 73, 76, 87, 93, 95, 99, 119, 129, 139, 143, 349, 352, 378, 387, 390, 426], "ζ = 1/2": [67, 67, 74, 74, 87, 87, 101, 101, 122, 122, 147, 147, 361, 361, 371, 371, 413, 413]}, "(ζ, ζ, 0)": {"ζ = 0": [0, 0, 0, 80, 80, 80, 80, 101, 104, 104, 118, 156, 300, 300, 357, 413, 413, 430], "ζ = 1/8*": [28, 33, 54, 82, 83, 85, 92, 100, 108, 108, 125, 148, 296, 345, 353, 400, 410, 434], "ζ = 1/4": [51, 62, 80, 89, 91, 98, 99, 111, 113, 124, 132, 142, 287, 343, 361, 378, 425, 463], "ζ = 3/8*": [71, 83, 84, 96, 96, 103, 112, 113, 121, 127, 145, 150, 278, 305, 330, 341, 480, 489], "ζ = 1/2": [88, 88, 91, 91, 99, 99, 115, 115, 124, 124, 153, 153, 275, 275, 325, 325, 498, 498]}, "(0, 0, ζ)": {"ζ = 0": [0, 0, 0, 80, 80, 80, 80, 101, 104, 104, 118, 156, 300, 300, 357, 413, 413, 430], "ζ = 1/8*": [9, 9, 9, 77, 77, 83, 83, 100, 103, 103, 121, 155, 300, 300, 357, 413, 413, 433], "ζ = 1/4*": [16, 18, 18, 73, 73, 85, 85, 99, 103, 103, 127, 153, 300, 300, 357, 413, 413, 440], "ζ = 3/8*": [21, 24, 24, 71, 71, 87, 87, 97, 102, 102, 135, 149, 300, 300, 357, 413, 413, 447], "ζ = 1/2": [23, 26, 26, 70, 70, 87, 87, 97, 102, 102, 141, 145, 300, 300, 357, 413, 413, 450]}}, "density_of_states": {"bin_width_cm-1": 25, "percent_of_modes": [1, 3, 9, 24, 16, 13, 1, 0, 0, 0, 0, 3, 3, 7, 6, 4, 3, 3, 2, 2]}, "mean_frequency_cm-1": 191, "mean_frequency_by_element_cm-1": {"Am": 98, "O": 371, "Br": 104}, "debye_temperature_of_the_mean_frequency_K": 366, "widest_gap_cm-1": 118, "branch_groups": [{"branches": 12, "range_cm-1": [0, 156], "kinetic_energy_percent": {"Br": 50, "Am": 49}}, {"branches": 6, "range_cm-1": [274, 498], "kinetic_energy_percent": {"O": 98}}], "zero_point_energy_meV_per_atom": 35.5, "vibrational_free_energy_meV_per_atom": {"50 K": 35, "100 K": 30, "200 K": 9, "298 K": -22, "600 K": -159, "1000 K": -400}, "vibrational_entropy_J_per_K_mol_atoms": {"50 K": 5.1, "100 K": 13.5, "200 K": 26.0, "298 K": 34.7, "600 K": 51.2, "1000 K": 63.8}, "isochoric_heat_capacity_J_per_K_mol_atoms": {"50 K": 9.0, "100 K": 15.2, "200 K": 20.6, "298 K": 22.6, "600 K": 24.3, "1000 K": 24.7}, "isochoric_specific_heat_at_298_K_J_per_g_K": 0.2, "mean_on_site_force_constant_N_per_m": {"Am": 170, "O": 134, "Br": 54}, "rms_displacement_along_one_axis_at_298_K_Å": {"Am": 0.091, "O": 0.097, "Br": 0.114}, "rms_displacement_along_one_axis_at_0_K_Å": {"Am": 0.03, "O": 0.056, "Br": 0.047}, "rms_displacement_by_axis_at_298_K_Å": {"Am": {"c": 0.117, "perpendicular to c": 0.075}, "O": {"c": 0.124, "perpendicular to c": 0.08}, "Br": {"c": 0.116, "perpendicular to c": 0.112}}}, "structure": {"origin_choice": 2, "cell": {"a": 3.941, "c": 7.945}, "sites": [["Am", "2c", 0.25, 0.25, 0.1536], ["O", "2a", 0.75, 0.25, 0], ["Br", "2c", 0.25, 0.25, 0.6502]], "relaxed_in": "r²SCAN+rVV10", "starting_structure": "a measured one from the Crystallography Open Database"}, "ground_state": {"method": "r²SCAN+rVV10", "program": "dft", "energy_above_hull_meV_per_atom": 0, "magnetic_order": "ferromagnetic", "kind_of_order_is_decided_in_this_method": false}, "notes_on_the_results": {"notes": ["The zone's boundary is listed only where a wave doubles the cell. The softest mode there has 80% of its kinetic energy on Am and 15% on Br, and moves the atoms mostly along c.", "The displacements are rough, since they rest on long waves that slide layers, chains or molecules past one another.", "It's calculated as a metal, without LO–TO splitting, so if the real crystal has a gap, the top of each band of modes may be too low.", "The forces are those of its calculated ferromagnetic order at 0 K.", "The remaining notes are on the crystal's structure and ground state.", "The magnetic order is undecided, since the lowest states are too close to rank with confidence.", "r²SCAN puts the filled 5f levels of americium too high and the empty ones too low, which can close a gap, and then makes its magnetic order unreliable. Such salts are usually insulators, so the real crystal may well have a gap.", "Spin–orbit coupling takes the ground state's density of states at the Fermi level from 0.33 to 1.19 per eV per atom. So large a change may come from a sharp peak, and is then unreliable."]}, "run_times": {"this_property": ["r²SCAN+rVV10 single point, 2 runs (6 atoms, spin-polarised): 1.8 min (810 k-points) and 2.0 min (800 k-points) on 4 vCPUs (AMD EPYC).", "r²SCAN+rVV10 single point, 56 runs (spin-polarised): from 48 s (6 atoms, 1,024 k-points) to 58 min (36 atoms, 135 k-points) on 16 vCPUs, summing to 11 h.", "phonopy, phonon spectrum and thermal properties from given force constants, 2 runs (6 atoms): 2 s each on 4 vCPUs (AMD EPYC).", "phonopy, phonon density of states from given force constants (6 atoms): 1 s on 4 vCPUs (AMD EPYC).", "phonopy, phonon dispersion from given force constants (6 atoms): 1 s on 4 vCPUs (AMD EPYC).", "Together these used 173 vCPU-hours."]}}